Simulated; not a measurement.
{"formula": "Cs2H6TeO6Cl2", "space_group": "P2_1/c", "property": "band gap", "method": {"name": "HSE06, without phonons or spin–orbit coupling, but for the values that name the coupling", "program": "dft"}, "notes": ["The change that spin–orbit coupling makes to the gap is from HSE06 made self-consistent with it."], "values": {"band_gap_eV": 5.21, "gap_type": "direct", "valence_top_at": "Γ", "conduction_bottom_at": "Γ", "least_direct_gap_eV": 5.21, "band_gap_with_spin_orbit_eV": 5.2, "least_direct_gap_with_spin_orbit_eV": 5.2}, "structure": {"cell": {"a": 6.282, "b": 11.191, "c": 7.923, "beta": 107.83}, "sites": [["Cs", "4e", 0.2417, 0.1301, 0.5577], ["H", "4e", 0.1556, 0.6429, 0.3315], ["H", "4e", 0.2188, 0.6534, 0.6999], ["H", "4e", 0.3821, 0.0795, 0.0744], ["Te", "2a", 0, 0, 0], ["Cl", "4e", 0.3774, 0.6692, 0.1877], ["O", "4e", 0.0168, 0.6406, 0.3654], ["O", "4e", 0.1733, 0.5723, 0.7213], ["O", "4e", 0.2643, 0.0674, 0.9613]], "relaxed_in": "r²SCAN", "starting_structure": "a measured one from the Crystallography Open Database"}, "ground_state": {"method": "r²SCAN", "program": "dft", "energy_above_hull_meV_per_atom": 0, "band_gap_eV": 4.29, "band_gap_with_spin_orbit_eV": 4.28, "magnetic_order": "none"}, "notes_on_the_results": {"on_the_method": {"known_error": "In our tests on crystals other than halides to which it gave 4 to 6 eV, HSE06 missed 14 measured band gaps by 0.4 eV on average, nearly always too narrow, and 28 edges of absorption by as much, either way."}}, "run_times": {"this_property": ["HSE06 single point with band energies, 2 runs (34 atoms): 25 s (8 k-points, bands at 1 k-point) and 45 s (12 k-points, bands at 7 k-points) on 16 vCPUs (AMD EPYC).", "HSE06+SOC single point with band energies (34 atoms, 8 k-points, bands at 1 k-point): 1.8 min on 32 vCPUs (AMD EPYC).", "Together these used 75 vCPU-minutes."]}}